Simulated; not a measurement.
{"property": "capture of carriers at a defect's level", "host": "monoclinic HfO₂", "formula": "HfO2", "space_group": "P2_1/c", "defect": "Sn on a site of Hf next to an interstitial Cu", "symbol": "Sn_Hf–Cu_i", "level": "(0/-1)", "series": ["Capture at the levels of Sn_Hf–Cu_i in monoclinic HfO₂", "Capture at the (0/-1) level of Sn_Hf in monoclinic HfO₂, alone and with a neighbouring defect", "Capture at the (0/-1) level of Cu_i in monoclinic HfO₂, alone and with a neighbouring defect"], "method": "Every value is calculated by DFT, and not measured, in our plane-wave PAW DFT code. Each is under its method's name: the screened hybrid HSE06; DD-r²SCAN, which is r²SCAN with a share of 1/ε∞ = 0.22 of unscreened exact exchange; the middle-range hybrid HISS; or plain r²SCAN, whose gap is too narrow. The cell has 144 sites, on r²SCAN's lattice, with one mean-value k-point and smooth cutoffs centred on 510 eV (HSE06 and HISS) and 540 eV (DD-r²SCAN and r²SCAN). Each charge's start came from a search of many sites, shapes and spins in r²SCAN and HSE06, on an earlier build. HSE06 relaxed those starts. To find two states that a downhill path joins, one charge's structure is then given the other charge and relaxed. Each method relaxed both states at those spins, and followed each along the line through the minima, with closed shells kept unpolarised. Lower electronic states were searched for at both minima's structures, and not at the other points. The points take a looser SCF tolerance than the default, which moved a test's energy by under 0.2 meV. Where the carrier leaves its orbital on the defect, the difference of the two curves is extended as a straight line. Levels have Kumagai and Oba's correction (Phys. Rev. B 89, 195205), and count from that method's own band edges. The ions beyond the cell are added, as a second vibration that a point charge displaces, to the relaxation energies, Huang–Rhys factors, light, barriers and cross-sections. Cross-sections follow Alkauskas, Yan and Van de Walle (Phys. Rev. B 90, 075202), on each method's anharmonic curves. All take HSE06's electron–phonon coupling with the bands within 26 meV of the edge, uncorrected for the cell's charge, and a point charge's Sommerfeld factor at HSE06's harmonic mean mass. That analysis is by our own code. There is no spin–orbit coupling, dispersion term, vibrational entropy or narrowing of the gap by vibrations.", "lab_check": {"result": "This kind missed most of the marks that were set before it was compared with measurements. Only its levels passed. The figures are HSE06's, mostly for Si, Ge and GaN, and no gate oxide or silicon nitride was checked.", "levels": "Passed in HSE06 and DD-r²SCAN, and missed in the other two. 55 of 57 were found, and missed by 0.13 eV on average (10% of the gap), and by up to 0.67. DD-r²SCAN's missed by 0.13, HISS's by 0.18 and r²SCAN's by 0.28. Differences within a host missed by 0.14 eV, which is 90% of their mean size, though those over 0.2 eV had the right sign in 93% of pairs. The only three in oxides (Ga₂O₃ and ZnO) were all about 0.4 eV too shallow (34 to 71% of their depth). HSE06's gaps of GaN and AlN are 8% too narrow, and the other hybrids' 5 to 16% too wide. Oxides' gaps may be further off.", "relaxation_energies": "Missed. 20 were too large by 0.17 eV on average (53% of the measured mean), as an offset and not a factor, and the other hybrids' were larger still. In GaN about 0.07 eV of that comes from how the measured ones are defined. Changes within a host were good to 28%, and those over 0.1 eV had the right sign in 96% of pairs. Ten phonon energies were 37% too low, largely as they leave out the ions beyond the cell.", "light": "Missed. All 16 energies were too low, by 0.45 eV on average (17%; DD-r²SCAN's missed by 12% and HISS's by 11%) and by up to 1.3 in ZnO, though changes over 0.2 eV within a host all had the right sign. Ten widths in GaN were within 11% on average, but their order was unreliable.", "cross_sections": "Missed badly. 30 of 44 got a value. The 16 that release under three times their relaxation energy were off by a median factor of 10, and by up to 10⁵. The other 14 were off by a median factor of about 6,000, and by up to 10¹⁰ or more, nearly all too low, as were all 7 at attractive centres.", "barriers": "Missed. The cross-sections' own had a value for only 11, which missed by 0.02 eV on average, or as much as their size. Of the 16 classical barriers on the curves, 8 were under 0.1 eV, and the rest were 0.12 to 2.3 eV. So a high barrier or a small cross-section here doesn't show that the real capture is slow."}, "known_error": "A random sample, of 69 levels of 25 defects, was repeated in HSE06 in a cell about twice as large, at one k-point. In gaps over 2 eV the levels moved by 0.3% of the gap on average, the relaxation energies by 1.5% of their mean and the barriers by 5% of theirs. In narrower gaps those were 1.3%, 7% and 27%, the last mostly in a few cases. Cross-sections typically moved under twofold, but at worst by over 10⁵ (in Ge). By the later, fuller set of those repeats, about one in nine distances between the minima, and one in seven Huang–Rhys factors, moved by 10% or more. Searching 26 crossings in all coordinates changed their barriers by about 20% of their mean, and lowered 5 by over 0.1 eV. In a small cell, VASP's HSE06 repeated 172 sums of the two relaxation energies to 0.3% of their mean in the wider gaps, and to 0.5% in the narrower. In one more it ended in another electronic state, and was 55% higher. A barrier that rests on an extended curve is rough. Searching 61 defects again, with three times the random moves, found a lower state at 7 of their 183 stable charges (4%).", "definitions": "Q is the mass-weighted distance along the straight line from the higher charge's minimum (x = 0) to the lower's (x = 1). A charge's relaxation energy is its energy at the other's structure above its own minimum. Its phonon energy is from the cell's curvature along Q about that minimum, and its Huang–Rhys factor counts the phonons in its relaxation. A barrier on the curves is the least classical energy at which the two states meet, with the carrier at its band's edge. Tunnelling or a crossing off the line can make a real activation energy far lower, and a repulsive centre's field adds to it. Marcus's is (released − λ)²/4λ, for the mean relaxation energy λ, where the two are within twofold. A capture is inverted if it releases more than the final charge's relaxation energy. Light's energies are vertical ones, between the level and that band's edge. They're given where they lie in the gap and both charges keep the carrier on the defect, and don't show that it glows. A width is at half height, for a Gaussian. It takes one vibration along the line for all those in the cell, and so is narrower than they would give wherever soft and stiff ones both take part. A cross-section is for direct capture by many phonons alone, into one final structure, and is the coefficient over √(3kT/m), with the density-of-states mass. It leaves out capture through excited or hydrogen-like states, other vibrations, Auger capture and light, so a real one can be far larger. The carrier is taken to be in its band, though many oxides trap holes by themselves. A host's atom between the sites, with an empty site beside it, has sometimes just swung aside by about 1 Å, with its bonds whole. A small v is a vacancy.", "notes_with_values_in_HSE06_unless_they_name_another_method": ["In this host HSE06 traps a hole with no defect, about 0.11 eV from its band's edge. So a defect binds one only by as much as its level is deeper than that.", "Some of these results are doubtful; see the notes after them."], "band_gap_eV": {"HSE06": 5.72, "DD-r²SCAN": 6.58, "HISS": 6.58, "r²SCAN": 4.59}, "level_above_valence_band_eV": {"HSE06": 4.02, "DD-r²SCAN": 4.57, "HISS": 4.72, "r²SCAN": 3.3}, "distance_between_the_minima_u½Å": {"HSE06": 1.95, "DD-r²SCAN": 2.08, "HISS": 2.13, "r²SCAN": 1.82}, "longest_move_of_an_atom_Å": {"HSE06": 0.16, "DD-r²SCAN": 0.17, "HISS": 0.18, "r²SCAN": 0.15}, "part_of_each_relaxation_energy_from_ions_beyond_the_cell_eV": 0.28, "states": [{"charge": 0, "net_spin_μB": 1, "structure_in_HSE06": "One Cu lies between the sites, with 5 O at 1.97 to 2.50 Å, 1 Sn at 2.44 Å and 2 Hf at 2.75 Å. One Sn lies on a 7-fold site of Hf, with 6 O at 2.03 to 2.57 Å and 1 Cu at 2.44 Å. Those two atoms are 2.44 Å apart.", "relaxation_energy_eV": {"HSE06": 1.03, "DD-r²SCAN": 1.08, "HISS": 1.15, "r²SCAN": 0.93}, "phonon_energy_meV": {"HSE06": 42, "DD-r²SCAN": 40, "HISS": 41, "r²SCAN": 41}, "Huang_Rhys_factor": {"HSE06": 21.0, "DD-r²SCAN": 23.0, "HISS": 24.0, "r²SCAN": 19.0}}, {"charge": -1, "net_spin_μB": 0, "structure_in_HSE06": "One Cu lies between the sites, with 3 O at 1.97 to 2.09 Å, 1 Sn at 2.41 Å and 2 Hf at 2.72 to 2.76 Å. One Sn lies on a 7-fold site of Hf, with 5 O at 2.07 to 2.36 Å and 1 Cu at 2.41 Å. Those two atoms are 2.41 Å apart.", "relaxation_energy_eV": {"HSE06": 1.02, "DD-r²SCAN": 1.07, "HISS": 1.14, "r²SCAN": 0.9}, "phonon_energy_meV": {"HSE06": 40, "DD-r²SCAN": 39, "HISS": 40, "r²SCAN": 40}, "Huang_Rhys_factor": {"HSE06": 22.0, "DD-r²SCAN": 24.0, "HISS": 25.0, "r²SCAN": 19.0}}], "electron_capture": {"reaction": "Sn_Hf–Cu_i(0) + e⁻ → Sn_Hf–Cu_i(-1)", "centre": "neutral", "energy_released_eV": {"HSE06": 1.7, "DD-r²SCAN": 2.01, "HISS": 1.86, "r²SCAN": 1.29}, "barrier_on_the_curves_eV": {"r²SCAN": 0.05}, "Marcus's_barrier_eV": {"HSE06": 0.11, "DD-r²SCAN": 0.21, "HISS": 0.11, "r²SCAN": 0.04}, "emitted_light_eV": {"HSE06": 0.68, "DD-r²SCAN": 0.94, "HISS": 0.71, "r²SCAN": 0.38}, "its_width_at_0_K_eV": {"HSE06": 0.53, "DD-r²SCAN": 0.54, "HISS": 0.56}, "absorbed_light_that_frees_the_carrier_eV": {"HSE06": 2.73, "DD-r²SCAN": 3.09, "HISS": 3.01, "r²SCAN": 2.21}, "direct_multiphonon_cross_section_at_300_K_cm²": {"HSE06": 9e-16, "DD-r²SCAN": 8.6e-17, "HISS": 9.8e-16, "r²SCAN": 5.2e-15}, "its_range_among_the_hybrids_in_decades": 1.1, "in_HSE06": {"coupling_eV_per_u½Å": 0.039, "coupling_taken_at": "Sn_Hf–Cu_i(-1)", "Sommerfeld_factor_at_300_K": 1.0, "coefficient_at_300_K_cm³_per_s": 8.4e-09, "cross_section_cm²": {"150 K": 7.6e-16, "450 K": 1.2e-15}, "its_activation_energy_near_300_K_eV": 0.02}}, "hole_capture": {"reaction": "Sn_Hf–Cu_i(-1) + h⁺ → Sn_Hf–Cu_i(0)", "centre": "attractive", "energy_released_eV": {"HSE06": 4.02, "DD-r²SCAN": 4.57, "HISS": 4.72, "r²SCAN": 3.3}, "barrier_on_the_curves_eV": {"HSE06": "over 2.5", "DD-r²SCAN": "over 2.5", "HISS": "over 2.5"}, "Marcus's_barrier_eV": {"HSE06": 2.19, "DD-r²SCAN": "over 2.5", "HISS": "over 2.5", "r²SCAN": 1.55}, "emitted_light_eV": {"HSE06": 2.99, "DD-r²SCAN": 3.49, "HISS": 3.57, "r²SCAN": 2.37}, "its_width_at_0_K_eV": {"HSE06": 0.54, "DD-r²SCAN": 0.54, "HISS": 0.56, "r²SCAN": 0.52}, "absorbed_light_that_frees_the_carrier_eV": {"HSE06": 5.04, "DD-r²SCAN": 5.64, "HISS": 5.86, "r²SCAN": 4.2}, "doubts_on_the_cross_section": "In HSE06 the capture releases over three times its relaxation energy, where one vibration gives far too little, and other routes usually take over. An attractive centre often captures much faster through its hydrogen-like states.", "direct_multiphonon_cross_section_at_300_K_cm²": {"HSE06": "under 1e-24", "DD-r²SCAN": "under 1e-24", "HISS": "under 1e-24", "r²SCAN": "under 1e-24"}, "in_HSE06": {"coupling_eV_per_u½Å": 0.023, "coupling_taken_at": "Sn_Hf–Cu_i(0)", "Sommerfeld_factor_at_300_K": 15.0}}, "agreement_between_methods": {"the_level_lies": {"in the gap's upper half": "HSE06, DD-r²SCAN, HISS and r²SCAN"}, "the_lower_barrier_on_the_curves_is": {"the electron's": "HSE06, DD-r²SCAN, HISS and r²SCAN"}, "the_electron's_capture_is": {"inverted": "HSE06, DD-r²SCAN, HISS and r²SCAN"}, "the_hole's_capture_is": {"inverted": "HSE06, DD-r²SCAN, HISS and r²SCAN"}, "range_of_λ_among_the_hybrids_as_percent_of_its_mean": 11}, "atoms_in_HSE06": {"orbital_that_takes_the_carrier": "By Löwdin's projections at x = 0.5 and one k-point, which can make like atoms differ, it has 43% on Sn1 (mostly s), 8% on Cu1 (mostly d), 6% on O3 (mostly p), 6% on O7 (mostly p) and 6% on O5 (mostly p), and 2% on the half of the atoms that is furthest from the defect.", "bonds_and_near_distances_that_change_most_Å_from_0_to_-1": ["O7–Cu1 2.464 → 2.651", "O8–Sn1 2.205 → 2.358", "O6–Sn1 2.152 → 2.271", "O5–Sn1 2.142 → 2.235", "Hf2–O3 2.181 → 2.111", "Hf3–O5 2.108 → 2.042"], "columns": "atom | place at x = 0, in Å from the defect's middle | move to x = 1, in Å | moments at x = 0 and 1, in μB | Bader charges likewise", "nearest_atoms": ["Cu1 | -0.47 0.27 1.10 | 0.04 0.02 0.04 | 0.09 0.00 | 0.60 0.53", "Sn1 | 0.47 -0.27 -1.10 | -0.03 -0.01 0.05 | 0.35 0.00 | 2.06 1.61", "O1 | -1.17 -0.92 2.50 | 0.00 0.00 -0.01 | 0.00 0.00 | -1.34 -1.35", "O2 | -1.72 1.77 1.57 | 0.01 0.00 -0.01 | 0.00 0.00 | -1.36 -1.36", "O3 | 1.22 1.35 0.75 | 0.08 0.10 0.10 | 0.09 0.00 | -1.36 -1.36", "O4 | -0.29 -0.91 -2.87 | -0.01 0.00 -0.01 | 0.02 0.00 | -1.36 -1.36", "O5 | -1.34 0.88 -1.16 | -0.10 0.04 -0.05 | 0.07 0.00 | -1.35 -1.36", "O6 | 2.10 -1.41 -1.90 | 0.06 -0.04 -0.04 | 0.05 0.00 | -1.40 -1.40", "O7 | -0.66 -1.85 -0.13 | 0.01 -0.15 -0.02 | 0.08 0.00 | -1.34 -1.35", "O8 | 1.61 1.34 -2.06 | 0.08 0.07 -0.03 | 0.05 0.00 | -1.39 -1.39", "O9 | 0.67 1.33 3.25 | -0.02 -0.01 0.03 | 0.00 0.00 | -1.41 -1.41", "Hf1 | -2.95 0.19 2.27 | 0.01 0.00 -0.01 | 0.00 0.00 | 2.74 2.74", "Hf2 | 0.08 2.87 1.83 | 0.01 0.01 0.00 | 0.01 0.00 | 2.74 2.74", "Hf3 | -2.04 0.21 -3.04 | 0.01 0.01 0.00 | 0.01 0.00 | 2.76 2.75"]}, "curves_in_HSE06": {"columns": "x | Q in u½Å | the cell's energy in eV above its own minimum, of Sn_Hf–Cu_i(0) | of Sn_Hf–Cu_i(-1). Brackets mark a point that the curve leaves out, as one charge's electrons are changing their state there or before it, and a dash one that wasn't obtained.", "points": ["-1.92 | -3.75 | 2.446 | –", "-1.33 | -2.59 | 1.358 | (3.207)", "-0.87 | -1.69 | 0.599 | (2.336)", "-0.43 | -0.83 | 0.145 | 1.457", "0.00 | 0.00 | 0.000 | 0.738", "0.25 | 0.49 | 0.049 | 0.418", "0.50 | 0.98 | 0.192 | 0.186", "0.75 | 1.46 | 0.425 | 0.047", "1.00 | 1.95 | 0.744 | 0.000", "1.43 | 2.80 | 1.489 | 0.137", "1.91 | 3.73 | 2.554 | 0.592", "2.41 | 4.71 | 3.918 | 1.388", "2.95 | 5.76 | 5.636 | 2.584"]}, "host_crystal": {"primitive_cell_Å": ["5.1136 0.0000 -0.0068", "0.0000 5.1816 0.0000", "-0.8647 0.0000 5.2237"], "supercell_matrix": [[-1, 2, -1], [1, 2, 1], [2, -1, -1]], "nearest_image_Å": 12.4, "means_over_directions_in_r²SCAN": {"optical_permittivity": 4.55, "static_permittivity": 17.6, "mean_longitudinal_optical_phonon_meV": 83}, "masses_of_one_band_and_valley_in_HSE06": {"electron": {"density_of_states": 1.6, "harmonic_mean": 1.3}, "hole": {"density_of_states": 3.1, "harmonic_mean": 2.7}}}, "notes_on_the_results": {"notes_with_values_in_HSE06_unless_they_name_another_method": ["Sn_Hf–Cu_i(0) is never the lowest charge (a negative U), by at least 0.13 eV: +1 and -1 are equal at 4.15 eV from the valence band's edge."]}, "run_times": ["HSE06 relaxation and search for lower electronic states in our DFT code, 3 runs (145 atoms): 33 to 35 s each on one H100.", "HSE06 in our DFT code: both charges' relaxations, the points of both curves, and the searches for lower electronic states (145 atoms): 238 s on one H100.", "HSE06 relaxation of the perfect supercell, and band edges in the primitive cell, in our DFT code (144 atoms): 19 s on one H200.", "HSE06 electron–phonon couplings with the band edges in our DFT code (145 atoms): 156 s on one H100.", "DD-r²SCAN in our DFT code: both charges' relaxations, the points of both curves, and the searches for lower electronic states (145 atoms): 288 s on one H100.", "DD-r²SCAN relaxation of the perfect supercell, and band edges in the primitive cell, in our DFT code (144 atoms): 17 s on one H200.", "HISS in our DFT code: both charges' relaxations, the points of both curves, and the searches for lower electronic states (145 atoms): 323 s on one H100.", "HISS relaxation of the perfect supercell, and band edges in the primitive cell, in our DFT code (144 atoms): 49 s on one H200.", "r²SCAN in our DFT code: both charges' relaxations, the points of both curves, and the searches for lower electronic states (145 atoms): 1,049 s on 32 vCPUs (Intel Xeon 6975P-C).", "r²SCAN relaxation of the perfect supercell, and band edges in the primitive cell, in our DFT code (144 atoms): 20 s on 32 vCPUs (AMD EPYC)."]}